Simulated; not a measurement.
{"formula": "Tl4NpO5", "space_group": "I4/m", "property": "refractive index and optical absorption", "method": {"name": "r²SCAN by independent particles, moved to HSE06's gap, without excitons, local fields, phonons or spin–orbit coupling", "program": "dft", "known_error": "We have no test on magnets, and in our tests on 54 other crystals with direct gaps over 1.2 eV, it missed the refractive index measured below the gap by 3% on average."}, "notes": ["In a magnet one shift for all transitions is crude, and those within an ion's own shell, which colour many such crystals, are missing. With Tl and Np, spin–orbit coupling could lower the edge by anything from almost nothing to about 1.2 eV, and no value from this spectrum is corrected for that. If p, d or f levels of Tl and Np form a band edge, spin–orbit coupling mixes them, which can brighten a weak or forbidden transition, though not one that parity forbids. r²SCAN misplaces the f levels of Np, so the transitions from or to them are unreliable.", "Spin–orbit coupling, which is left out, splits a partly filled f shell, and may change the gap and this spectrum markedly.", "The onsets share the error of HSE06's gap. We have no test on such magnets, and in our tests on four magnetic dioxides of actinides HSE06 missed the measured gap by 0.3 eV on average.", "The remaining notes are on the crystal's structure and ground state.", "A partly filled 5f shell has several states in r²SCAN, and a calculation can end in one that is up to 0.1 eV per atom above the lowest, with another gap and another ranking of the magnetic orders.", "The ground state's moments on neptunium are the spins alone, without the orbital moments that spin–orbit coupling brings. The real moments on neptunium, and their order, may be quite different, or they may vanish.", "r²SCAN puts the filled 5f levels of neptunium too high and the empty ones too low, so the real gap may be much wider than r²SCAN's, as it was by 1.5 to 2 eV in our tests of three dioxides.", "With spin–orbit coupling a gap in r²SCAN is usually too narrow, so it needn't be nearer the real one than the gap without.", "r²SCAN can choose the wrong magnetic order, or give one to a crystal that really has none."], "structure": {"cell": {"a": 9.42, "c": 4.376}, "sites": [["Tl", "8h", 0.198, 0.4103, 0], ["Np", "2a", 0, 0, 0], ["O", "2b", 0, 0, 0.5], ["O", "8h", 0.1447, 0.841, 0]], "relaxed_in": "r²SCAN", "starting_structure": "a calculated one, made by putting other elements into a structure from the Materials Project or the Crystallography Open Database and relaxing it with the learned potential PET-OMat"}, "values": {"refractive_index_at_long_wavelengths": 2.48, "electronic_permittivity": 6.16, "refractive_index_at_589_nm": 2.65, "refractive_index_at_589_nm_by_polarisation": {"across c": 2.66, "along c": 2.63}, "birefringence_at_long_wavelengths": 0.027, "birefringence_at_589_nm": 0.033, "abbe_number": null, "onset_of_direct_absorption_at_1_per_μm_eV": 3.09, "onset_above_band_gap_eV": 0.62, "onset_of_direct_absorption_at_10_per_μm_eV": 3.3, "direct_absorption_at_589_nm_per_μm": 0, "efficiency_of_an_ideal_solar_cell_0.5_μm_thick_by_direct_absorption_percent": 4.4}, "ground_state": {"method": "r²SCAN", "program": "dft", "energy_above_hull_meV_per_atom": 0, "magnetic_order": "antiferromagnetic"}, "notes_on_the_results": {"notes": ["Every transition is moved up by 0.82 eV, which makes the least direct gap 2.55 eV, as in HSE06. The band gap in HSE06 is 2.47 eV, and without phonons nothing is absorbed between the two.", "The transition across r²SCAN's least direct gap is forbidden or nearly so: its Kane energy 2|p|²/m is under 0.01 eV. The first transition at that point whose mean Kane energy is 1 eV or more lies 1.94 eV higher.", "Direct absorption that is under 1 per μm, but can still matter in a thick piece, begins at the least direct gap of 2.55 eV.", "The polarisations' onsets lie close together: their spread, from where one reaches 1 per μm to where all do, is 0.04 eV.", "Up to 10 eV, the mean ε₂, smoothed by 0.1 eV, has a peak of 11 at 5.8 eV.", "The mean index rises by 0.1629 from 656 to 486 nm, for an Abbe number of 10.2, which doesn't count, since the crystal absorbs at or near those wavelengths.", "Sunlight (AM1.5G) offers 6.6 mA/cm² above the band gap of 2.47 eV, of which a film 500 nm thick on a mirror, with no reflection at its front, absorbs 2.2 by direct transitions. With only the radiative loss of a perfect absorber with that gap, a film's efficiency would be 4.4%."]}, "run_times": {"this_property": ["HSE06 single point with band energies, 2 runs (20 atoms, 18 k-points, bands at 6 k-points, spin-polarised): 7.1 to 12 min each on 16 vCPUs.", "PBEsol+U single point, 2 runs (20 atoms, 8 k-points, spin-polarised): 18 to 19 s each on 4 vCPUs.", "PBEsol+U search for the lowest filling of the orbitals (20 atoms, 8 k-points, spin-polarised, light settings): 14 s on 4 vCPUs (Intel Xeon 6975P-C).", "r²SCAN single point with independent-particle optics, 2 runs (20 atoms, 96 k-points, spin-polarised): 84 s (1 k-point for the optics, 56 empty bands) and 11 min (100 empty bands, k·p interpolation between the k-points) on 16 vCPUs.", "Together these used 8.6 vCPU-hours."]}}